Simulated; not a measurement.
{"formula": "KCr3S5", "space_group": "C2/m", "property": "lattice thermal conductivity", "of": {"temperature_K": 300}, "method": {"name": "the phonons' Boltzmann equation with three-phonon, four-phonon and isotope scattering but none by spins, and wave-like tunnelling between branches, on forces from r²SCAN", "program": "The DFT code, phono3py 4.13 and FourPhonon 1.3, with our own scripts for the force constants", "known_error": "In our test of r²SCAN near 300 K on 44 crystals that are bonded in three dimensions, it lay typically 13% above single crystals' measured values and 50% above polycrystals', and one in ten was off by a factor of 2. None of those was a metal or a magnet, or held hydrogen."}, "notes": ["The crystal is taken as perfectly ordered, and any mixing of its elements on one kind of site, as in a solid solution, would usually lower the conductivity, and greatly if their masses differ widely.", "The conductivity is a mean over directions, for the perfect lattice as it is at 0 K, whether or not that survives to this temperature.", "The force constants were fitted to the forces in 40 randomly displaced supercells, with Born charges found by perturbation theory with PBEsol+U, on the crystal as relaxed in that, with a U of 2.8 eV on Cr.", "The strongest bonds set the cubic forces' share, which says little of a loosely held atom.", "The carriers' medians are weighted by the heat that each mode carries, and that of the free path needn't be the product of the other two. These medians follow whichever modes still carry the heat, so more scattering can raise them.", "The carriers' speed along a direction is only its part that way, and the figures that name no direction are of the mean.", "Branches are counted from the lowest at each wavevector.", "The phonons' mesh has 390 wavevectors, and a listed mode's share of the heat is that of all its equivalent wavevectors together. The modes nearest Γ also stand for the longer waves that the mesh misses, so their shares, and those of the lowest frequencies, depend on the mesh.", "Tunnelling between branches is in the conductivity, and is left out of the shares of the heat and of the medians.", "An element's sites are numbered in the order in which the structure lists them.", "The heat capacity and the diffusivity too are the vibrations' alone.", "Wavevectors q are in the reciprocal axes of the conventional cell.", "The remaining notes are on the crystal's structure and ground state.", "r²SCAN can choose the wrong magnetic order, or give one to a crystal that really has none."], "caution": "The crystal's structure or ground state is in some doubt; see the notes after the results.", "values": {"conductivity_W_per_m_K": 5.9, "conductivity_by_axis_W_per_m_K": {"a": 2.6, "b": 11, "c": 4.8}, "principal_conductivities_W_per_m_K": [2.1, 4.8, 11], "isotopically_pure_conductivity_W_per_m_K": 6.0, "conductivity_in_100_nm_grains_W_per_m_K": 4.2, "conductivity_by_axis_within_one_100_nm_grain_W_per_m_K": {"a": 1.6, "b": 8.4, "c": 2.8}, "frequency_below_which_heat_is_carried_in_100_nm_grains_cm-1": {"50%": 106, "90%": 196}, "percent_of_heat_by_the_lowest_three_branches_in_100_nm_grains": 39, "lattice_thermal_diffusivity_mm2_per_s": 3.1, "isochoric_heat_capacity_MJ_per_m3_K": 1.92, "heat_carriers": {"median_free_path_nm": 23, "median_speed_km_per_s": 2.7, "median_lifetime_ps": 8.9, "percent_of_heat_capacity_that_carries_half_the_heat": 1.9}, "heat_carriers_along_the_best_direction": {"median_speed_km_per_s": 2.2, "median_lifetime_ps": 7.1, "percent_of_heat_capacity_that_carries_half_the_heat": 2.8}, "heat_carriers_along_the_worst_direction": {"median_speed_km_per_s": 1.5, "median_lifetime_ps": 15, "percent_of_heat_capacity_that_carries_half_the_heat": 0.34}, "frequency_below_which_heat_is_carried_cm-1": {"50%": 73, "90%": 177}, "percent_of_heat_by_frequency_cm-1": {"0 to 25": 5, "25 to 50": 26, "50 to 75": 20, "75 to 100": 9, "100 to 125": 10, "125 to 150": 13, "150 to 175": 6, "175 to 200": 4, "200 to 225": 2, "over 225": 5}, "percent_of_heat_by_branch": {"1": 15, "2": 20, "3": 18, "4": 4, "5": 4, "6": 4, "7 to 54": 35}, "modes_that_carry_the_most_heat": [{"branch": 3, "at": "q = (0, 1/13, 0)", "equivalent_wavevectors": 2, "frequency_cm-1": 47, "speed_km_per_s": 6.3, "lifetime_ps": 30, "percent_of_heat": 2.8}, {"branch": 3, "at": "q = (1/3, 0, −1/5)", "equivalent_wavevectors": 2, "frequency_cm-1": 33, "speed_km_per_s": 5.3, "lifetime_ps": 56, "percent_of_heat": 2.8}, {"branch": 3, "at": "q = (1/3, 1/13, −1/5)", "equivalent_wavevectors": 4, "frequency_cm-1": 56, "speed_km_per_s": 5.7, "lifetime_ps": 21, "percent_of_heat": 2.4}, {"branch": 3, "at": "q = (0, 0, 1/5)", "equivalent_wavevectors": 2, "frequency_cm-1": 38, "speed_km_per_s": 5.6, "lifetime_ps": 41, "percent_of_heat": 2.4}, {"branch": 2, "at": "q = (0, 1/13, 1/5)", "equivalent_wavevectors": 4, "frequency_cm-1": 35, "speed_km_per_s": 3.5, "lifetime_ps": 52, "percent_of_heat": 2.3}, {"branch": 2, "at": "q = (1/3, 1/13, −1/5)", "equivalent_wavevectors": 4, "frequency_cm-1": 34, "speed_km_per_s": 3.6, "lifetime_ps": 37, "percent_of_heat": 1.6}, {"branch": 2, "at": "q = (1/3, 0, −1/5)", "equivalent_wavevectors": 2, "frequency_cm-1": 21, "speed_km_per_s": 3.3, "lifetime_ps": 79, "percent_of_heat": 1.5}, {"branch": 3, "at": "q = (0, 1/13, 1/5)", "equivalent_wavevectors": 4, "frequency_cm-1": 59, "speed_km_per_s": 5.5, "lifetime_ps": 14, "percent_of_heat": 1.4}], "heat_capacity_weighted_anharmonic_linewidth_percent_of_frequency": 0.84, "cubic_forces_at_classical_thermal_displacements_percent_of_harmonic": 16, "four_phonon_percent_of_heat_carrying_phonons_scattering": 13, "tunnelling_percent_of_conductivity": 4}, "structure": {"cell": {"a": 19.297, "b": 3.523, "c": 12.169, "beta": 123.39}, "sites": [["K", "4i", 0.2463, 0, 0.327], ["Cr", "2a", 0, 0, 0], ["Cr", "2c", 0, 0, 0.5], ["Cr", "4i", 0.3368, 0, 0.1119], ["Cr", "4i", 0.4827, 0, 0.7273], ["S", "4i", 0.0737, 0, 0.8909], ["S", "4i", 0.0959, 0, 0.4234], ["S", "4i", 0.2433, 0, 0.8827], ["S", "4i", 0.4176, 0, 0.8455], ["S", "4i", 0.4251, 0, 0.3494]], "relaxed_in": "r²SCAN", "starting_structure": "a calculated one from the Materials Project"}, "ground_state": {"method": "r²SCAN", "program": "dft", "energy_above_hull_meV_per_atom": 0, "magnetic_order": "antiferromagnetic"}, "notes_on_the_results": {"notes": ["The direction of the lowest principal value lies 7° from the normal to b and c.", "The forces are those of the antiferromagnetic state that was calculated, at 0 K. Its spins then have less symmetry than the crystal, so the fit averages the force constants over their domains, and misses the harmonic forces by 1.8%. Heat that the spins carry is left out, and so is their scattering of phonons. That scattering would lower the lattice's part, above all where the spins are disordered. In our test at 300 K, MnF₂, MnO and MnTe, and NiO and Fe₂O₃ with a U, came out at 0.7 to 1.4 times their measured conductivities, but Cr₂O₃ at 3.4 times.", "The conductivity would be 17% higher without four-phonon scattering, and 1% lower in the relaxation-time approximation.", "Our own correction for the longest sound waves, which phono3py's mesh samples poorly, gives 11% of the conductivity.", "The grains' walls are taken to scatter every phonon. The conductivity in grains includes 0.22 W/(m K) of tunnelling, which was calculated again with the walls' scattering added to the modes' widths. The values by axis within one grain include tunnelling.", "Tunnelling isn't calculated again for the mean values without four-phonon scattering and with one isotope of each element, but is held at 0.21 W/(m K).", "By the fitted force constants, the lowest optical mode at Γ is 65 cm⁻¹, with 46% of its kinetic energy on S (15% on S4 and 13% on S2), 35% on Cr (11% on Cr1 and 11% on Cr3) and 19% on K; and the lowest mode of the waves that double the cell, at the zone-boundary point q = (1, 0, 0), is 26 cm⁻¹, moving the atoms mostly along c, with 50% of its kinetic energy on S (17% on S2 and 15% on S4) and 44% on Cr (19% on Cr4 and 12% on Cr2). Under 40 cm⁻¹ the fit can be off by tens of cm⁻¹, and can hide a weak instability. A mode can be low because its atoms are heavy, so these shares needn't show which atom is held most loosely.", "A separate calculation of its harmonic spectrum, by frozen waves, found no imaginary mode at its own wavevectors.", "The remaining notes are on the crystal's structure and ground state.", "In its magnetic order, a distortion shifts atoms by up to 0.04 Å, which is averaged out in the structure that is given.", "Without a U, the gap in r²SCAN of a compound with moments on an open d shell can be several times too narrow."]}, "run_times": {"this_property": ["Drawing of randomly displaced supercells: 3 s on 4 vCPUs (AMD EPYC).", "r²SCAN single point, 44 runs (spin-polarised): from 41 s (108 atoms, 4 k-points) to 5.5 min (180 atoms, 12 k-points) on 16 vCPUs (AMD EPYC), summing to 65 min.", "PBEsol+U single point, 2 runs (36 atoms, spin-polarised): 18 s (20 k-points) and 31 s (90 k-points) on 16 vCPUs (AMD EPYC).", "PBEsol+U relaxation (36 atoms, 20 k-points, spin-polarised, 5 steps): 24 s on 16 vCPUs (AMD EPYC).", "PBEsol+U single point with band energies, 4 runs (36 atoms, 90 k-points, spin-polarised): from 43 s (bands at 15 k-points) to 76 s (bands at 51 k-points) on 16 vCPUs (AMD EPYC), summing to 3.5 min.", "PBEsol+U DFPT permittivity and Born charges with their ground state (36 atoms, 45 k-points, further k-points of its own for the field's response, spin-polarised): 3.6 min on 16 vCPUs (AMD EPYC).", "phono3py and FourPhonon, phonon Boltzmann transport with three-phonon scattering and randomly sampled four-phonon processes, after a fit of force constants to given forces (18 atoms, 390 three-phonon q-points): 10 min on 16 vCPUs (AMD EPYC).", "Together these used 22 vCPU-hours."]}}